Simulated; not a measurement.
{"formula": "Ti2Se3S", "space_group": "Pm", "property": "Bader charges", "method": {"name": "r²SCAN+rVV10, with Bader's analysis of the density", "program": "our DFT code", "known_error": "In our tests on over 100 crystals, our DFT code's and VASP's mean charges of an element differed by 0.01 e in the median, and by about 0.3 e at most, in perchlorates, where our DFT code's match a calculation with all the electrons."}, "notes": ["A Bader charge is not an oxidation state: in a salt it's usually smaller, and in an alloy it also counts how the atoms share the space.", "Our own script averages the atoms' charges, and gives any maximum of the density on a bond between two like atoms of a non-metal or metalloid to those atoms.", "Electrons between the atoms, as in an electride, count as an atom's unless the density has a maximum there."], "structure": {"cell": {"a": 6.078, "b": 3.509, "c": 6.026, "beta": 89.93}, "sites": [["Ti", "1a", 0, 0, 0], ["Ti", "1b", 0.4925, 0.5, 0.0045], ["Se", "1a", 0.329, 0, 0.2631], ["Se", "1a", 0.6628, 0, 0.7517], ["Se", "1b", 0.8287, 0.5, 0.2585], ["S", "1b", 0.1629, 0.5, 0.7797]], "relaxed_in": "r²SCAN+rVV10", "starting_structure": "a calculated one from the Open Quantum Materials Database"}, "values": {"mean_charges_e": {"Ti": 1.74, "Se": -0.83, "S": -0.98}, "mean_basin_volumes_Å3": {"Ti": 9.3, "Se": 28.1, "S": 25.7}}, "ground_state": {"method": "r²SCAN+rVV10", "program": "our DFT code", "energy_above_hull_meV_per_atom": 1, "magnetic_order": "none"}, "run_times": {"this_property": ["Our DFT code, r²SCAN+rVV10 single point with Bader charges (6 atoms, 640 k-points): 15 s on 16 vCPUs (AMD EPYC)."]}}